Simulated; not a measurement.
{"formula": "C20H16Br2Fe2", "space_group": "P2_1/c", "property": "Mössbauer parameters", "of": {"nucleus": "57Fe"}, "method": {"name": "r²SCAN+rVV10", "program": "dft", "known_error": "In our tests its isomer shifts missed 37 measured ones by 0.07 mm/s on average, and its splittings were typically a quarter off, but far more in FeSi, FeP and FeSe and where d orbitals are nearly degenerate."}, "notes": ["The parameters are for atoms at rest. Velocities are for the γ ray of 14.41 keV. The splitting has the sign of eQVzz, for the excited level's tabulated quadrupole moment Q of +160 mb (Stone, IAEA, INDC(NDS)-0833, 2021).", "The isomer shift is against α-iron, at room temperature, from the density at the nucleus by a straight line that is fitted to the measured shifts of 37 sites.", "The remaining notes are on the crystal's structure and ground state.", "In a crystal of molecules, the gap in r²SCAN+rVV10 was typically 35 to 45% narrower than by G₀W₀ in our tests."], "values": {"sites": {"Fe": {"isomer_shift_mm_per_s": 0.4, "quadrupole_splitting_mm_per_s": 1.96, "Vzz_1e21_V_per_m2": 11.8, "asymmetry": 0.02, "Vzz_axis": "at 38° to its shortest bond (to C)"}}}, "structure": {"cell": {"a": 8.666, "b": 10.392, "c": 11.757, "beta": 128.76}, "sites": [["Fe", "4e", 0.1754, 0.1655, 0.4601], ["C", "4e", 0.0165, 0.0139, 0.4478], ["C", "4e", 0.0168, 0.6003, 0.2482], ["C", "4e", 0.1039, 0.5948, 0.1781], ["C", "4e", 0.1507, 0.148, -0.0019], ["C", "4e", 0.1586, 0.0234, 0.334], ["C", "4e", 0.1795, 0.5295, 0.955], ["C", "4e", 0.2358, 0.2245, 0.1255], ["C", "4e", 0.2739, 0.1576, 0.9564], ["C", "4e", 0.4105, 0.2189, 0.6606], ["C", "4e", 0.4357, 0.241, 0.0568], ["H", "4e", 0.0129, 0.0958, 0.9398], ["H", "4e", 0.0738, 0.6548, 0.3456], ["H", "4e", 0.179, 0.2407, 0.1839], ["H", "4e", 0.2361, 0.6445, 0.2122], ["H", "4e", 0.2606, 0.0105, 0.3112], ["H", "4e", 0.2475, 0.1109, 0.8636], ["H", "4e", 0.3012, 0.5881, 0.041], ["H", "4e", 0.4461, 0.7307, 0.9452], ["Br", "4e", 0.4186, 0.6097, 0.6771]], "relaxed_in": "r²SCAN+rVV10", "starting_structure": "a measured one from the Crystallography Open Database"}, "ground_state": {"method": "r²SCAN+rVV10", "program": "dft", "energy_above_hull_meV_per_atom": 239, "magnetic_order": "none"}, "notes_on_the_results": {"notes": ["By Löwdin's projections, Fe's d orbitals hold 6.88 electrons, and dxy + dx²−y² − (dxz + dyz)/2 − dz² is +0.63, with z along the axis of Vzz. These counts move charge from anions to cations, so they compare only between sites with like neighbours, and to about 0.03 electron. A positive imbalance makes Vzz more positive, but uneven p orbitals, which aren't counted, often outweigh it."]}, "run_times": {"this_property": ["r²SCAN+rVV10 single point with electric field gradients (80 atoms, 48 k-points): 49 s on 16 vCPUs (Intel Xeon).", "r²SCAN+rVV10 single point (80 atoms, 48 k-points): 74 s on 16 vCPUs (Intel Xeon).", "Together these used 33 vCPU-minutes."]}}